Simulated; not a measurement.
{"formula": "Sr4Se3S", "space_group": "P4/mmm", "property": "point defect", "of": {"defect": "Se vacancy", "site": ["Se", "1c", 0.5, 0.5, 0]}, "method": {"name": "r²SCAN+rVV10 supercell at one k-point, searched from several starting structures in PBEsol, corrected for its size, and set against HSE06's band edges", "program": "VASP 6.6.1, with our DFT code for the band edges and the permittivity, and pydefect 0.10.1 for the correction", "known_error": "Seven anion vacancies' levels were 0.6 eV from measured ones on average; formation energies were 0.5 eV off for Schottky and Frenkel pairs, nearly all in halides, and a like calculation of neutral oxygen vacancies was 0.8 eV off."}, "notes": ["Charges from +2 to 0 were calculated, in a supercell of 48 atoms whose images lie 9.8 Å apart. There, at one mean-value k-point, away from Γ, VASP relaxed seven defect structures with PBEsol, and then, with r²SCAN+rVV10, the best at each charge that the defect held. A relaxation stops, often at its first step in the second functional, once it is predicted to gain under 4 meV more in the first or 8 meV in the second, and that gain is counted. One that runs out of steps may have up to 50 meV left. The size correction (after Kumagai and Oba) uses a static permittivity of 10.3 to 10.5 by axis. Of two sites it is on the one that is lowest at a charge of +2, by 0.26 eV in PBEsol. Its other charges were started only there, and on another site its levels may differ.", "The remaining notes are on the crystal's structure and ground state.", "The gap in r²SCAN+rVV10 is typically 20 to 30% too narrow, by our tests."], "caution": "Some of these results are doubtful; see the notes after them.", "structure": {"cell": {"a": 4.377, "c": 12.371}, "sites": [["Sr", "1a", 0, 0, 0], ["Sr", "1b", 0, 0, 0.5], ["Sr", "2h", 0.5, 0.5, 0.2549], ["Se", "1c", 0.5, 0.5, 0], ["Se", "2g", 0, 0, 0.2516], ["S", "1d", 0.5, 0.5, 0.5]], "relaxed_in": "r²SCAN+rVV10", "starting_structure": "a calculated one from the Open Quantum Materials Database"}, "values": {"host_band_gap_eV": 3.1, "stable_charges": [2, 1, 0], "further_charges_may_be_stable": true, "transition_levels": [{"charges": "+2/+1", "above_valence_band_eV": 1.32, "below_conduction_band_eV": 1.78}, {"charges": "+1/0", "above_valence_band_eV": 2.6, "below_conduction_band_eV": 0.51}], "formation_energy_with_fermi_level_at_valence_band_top_eV": {"+2": -3.46, "+1": -2.15, "0": 0.45}, "formation_energy_with_fermi_level_in_mid_gap_eV": -0.59, "growth_for_these_energies": {"favours_the_defect": "most", "chemical_potentials_from_elements_at_0_K_eV": {"Se": -4.78}, "in_equilibrium_with": ["the phases into which the crystal would decompose, in its place", "elemental Sr", "solid SrSe from the Materials Project"]}, "opposite_growth": {"chemical_potentials_from_elements_at_0_K_eV": {"Se": 0.0}, "in_equilibrium_with": ["the phases into which the crystal would decompose, in its place", "elemental Se"], "adds_to_formation_energy_eV": 4.78}, "unpaired_electrons": {"+2": 0, "+1": 1, "0": 0}, "capture_of_a_carrier": {"charge_before": 2, "captures": "electron", "zero_phonon_line_eV": 1.78, "relaxation_energy_eV": 0.51, "mean_phonon_energy_meV": 17, "huang_rhys_factor": 30.2, "classical_barrier_to_nonradiative_capture_eV": 0.79, "emission_peak_if_radiative_eV": 1.27, "emission_width_at_300_K_eV": 0.39}}, "ground_state": {"method": "r²SCAN+rVV10", "program": "our DFT code", "energy_above_hull_meV_per_atom": 8, "magnetic_order": "none"}, "notes_on_the_results": {"notes": ["Aligned by the mean electrostatic potential, HSE06's valence-band top lies 0.33 eV below r²SCAN+rVV10's, and its conduction-band bottom 0.19 eV above r²SCAN+rVV10's, whose gap is 2.58 eV with the supercell's settings. Unless it is said below, a deep level stays put while those edges move, so its depth changes by that edge's shift.", "At a charge of +2, its 6 nearest Sr (at first 3.09 to 3.15 Å away) move about 0.2 Å outwards. At a charge of +1, with one unpaired electron and 59% of the atoms' spin on six Sr, its 6 nearest Sr (at first 3.09 to 3.15 Å away) move about 0.05 Å outwards. At a charge of 0, its 6 nearest Sr (at first 3.09 to 3.15 Å away) move by under 0.05 Å on average.", "These energies put the crystal 8 meV per atom above its competing phases of other formulas, which is within the functional's error, so it is taken as level with them, which narrows the chemical potentials' range or fixes them.", "At a charge of +2 the defect can capture an electron from the conduction-band bottom, which frees 1.78 eV. The atoms then move, by 3.6 amu^½ Å in mass-weighted distance, and give 0.51 eV to phonons, so the emission peaks at 1.27 eV. Of that relaxation, 0.23 eV is the correction for the cell's size, mostly for the ions' polarisation beyond it. The motion and its forces are only those within the cell. By the forces that set off that motion, the phonons' mean energy is 17 meV, and so the Huang–Rhys factor is 30. That makes the band 0.22 eV wide at half its height in the cold, and 0.39 eV at 300 K. The two states' parabolas cross 0.79 eV up, which is the classical barrier to capture without light. Any error in HSE06's gap passes into these energies. Stiff modes rule the phonons' mean energy, so the Huang–Rhys factor is a lower bound. In our tests in GaN, this method's emission peaks were 0.15 to 0.9 eV too low.", "No run was made at a negative charge, since the search stops where PBEsol shows no level of the defect's own for more electrons, so such a state isn't ruled out.", "With the Fermi level less than 2.15 eV above the valence-band top its energy is below zero, so it would form until it had pushed the Fermi level back.", "HSE06 often makes so wide a gap too narrow, by a few tenths of an eV or, in the widest, by over 2 eV, so levels may lie further from one edge or both than is given, and one just inside the true gap may be missed. The edges' error also passes into the formation energies of charged states, and of those with a shallow or localised carrier.", "Another form of this crystal is 4 meV per atom lower, so this one may be unstable to a distortion that this supercell can't hold."]}, "run_times": {"this_property": ["Our DFT code, r²SCAN single point, 2 runs (8 atoms): 12 s (36 k-points) and 19 s (144 k-points) on 4 vCPUs (Intel Xeon).", "Our DFT code, r²SCAN single point with band energies, 3 runs (8 atoms): from 10 s (36 k-points, bands at 8 k-points) to 16 s (36 k-points, bands at 40 k-points) on 4 vCPUs (Intel Xeon), summing to 39 s.", "Our DFT code, HSE06 single point (8 atoms, 36 k-points): 24 s on 16 vCPUs (Intel Xeon).", "Our DFT code, r²SCAN DFPT Γ-point phonons, permittivity and Born charges with their ground state (8 atoms, 72 k-points, further k-points of its own for the field's response): 55 s on 16 vCPUs (Intel Xeon).", "pydefect, finite-size charge corrections, 9 runs: 2 to 3 s each on 4 vCPUs, summing to 20 s.", "Its runs, timed or not, include those on the perfect crystal, and any on an element, but not those behind its hull of competing phases."]}}